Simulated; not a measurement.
{"formula": "Zn3Al5", "space_group": "P-1", "property": "optical response and colour of a metal", "method": {"name": "r²SCAN", "program": "dft", "known_error": "In our tests on 21 metals, its reflectance near 633 nm missed the measured one by 4 percentage points in the median, but by 19 to 28 in copper, TiN and AuAl₂, and in an earlier test by 38 in VN."}, "notes": ["The spectrum is that of independent particles, without local fields or spin–orbit coupling. The free electrons' damping isn't calculated, but taken as 0.1 eV. The transitions between bands are smeared by 0.1 eV, and their lifetimes, which would smooth peaks and dips, are left out.", "A reflectance is a flat surface's at normal incidence, and the colour is that of its mirror reflection in daylight. They and ε are means over polarisations. The film is free-standing and has that mean ε, and the sunlight is AM1.5G. The sphere is far smaller than the wavelength, and a value for a range is a mean over photon energy.", "The lowest plasmon is taken as the first energy at which ε₁ rises through zero with an ε₂ under 2, or under 5 if that zero is sharp. The strongest peak of energy loss can lie far higher. Over 8 eV ε₁ often grazes zero, so the plasmon can be many eV wide, and another zero could have counted. Its energy hasn't been tested against measurement."], "caution": "The crystal's structure or ground state is in some doubt; see the notes after the results.", "values": {"unscreened_plasma_energy_of_free_electrons_eV": 7.39, "least_unscreened_plasma_energy_over_polarisations_eV": 6.51, "polarisation_of_plasmon_and_onset": "in the direction in which the crystal conducts best", "lowest_plasmon_eV": 14.67, "interband_onset_eV": null, "reflectance_percent": {"450 nm": 89, "550 nm": 88, "633 nm": 88, "650 nm": 88}, "permittivity_at_633_nm": {"ε1": -51, "ε2": 28}, "interband_ε2": {"0.5 eV": 251, "0.75 eV": 151, "1 eV": 113, "1.25 eV": 85, "1.5 eV": 57, "2 eV": 26, "3 eV": 7.4, "5 eV": 1.5}, "plasmonic_quality_−ε1/ε2_at_633_nm": 1.8, "colour_CIELAB": {"L*": 95, "a*": 0, "b*": 0, "C*": 0}, "sunlight_absorbed_by_an_opaque_piece_percent": 12, "daylight_through_a_10_nm_film_percent": 8, "width_of_hyperbolic_range_eV": 0.0, "absorption_of_a_small_sphere_in_water_um2_per_um3": {"400 to 700 nm": 3.2, "700 to 1350 nm": 0.94}, "mean_interband_ε2_from_800_to_2500_nm": 120}, "structure": {"cell": {"a": 4.9, "b": 6.712, "c": 8.058, "alpha": 89.39, "beta": 100.19, "gamma": 100.44}, "sites": [["Zn", "2i", 0.1334, 0.0206, 0.3743], ["Zn", "2i", 0.2264, 0.4279, 0.4684], ["Zn", "2i", 0.3701, 0.6615, -0.0041], ["Al", "2i", 0.078, 0.3721, 0.7751], ["Al", "2i", 0.1722, 0.3201, 0.1447], ["Al", "2i", 0.2282, 0.0214, 0.9223], ["Al", "2i", 0.32, 0.7815, 0.658], ["Al", "2i", 0.5103, 0.2092, 0.6754]], "relaxed_in": "r²SCAN", "starting_structure": "a calculated one from the Alexandria database"}, "ground_state": {"method": "r²SCAN", "program": "dft", "energy_above_hull_meV_per_atom": 91, "magnetic_order": "none"}, "notes_on_the_results": {"notes": ["The free electrons' plasma energy is 7.39 eV (8.4 at 48° from a, 7.1 at 38° from b and 6.5 at 19° from c). The plasmon is given for light polarised in the direction in which the crystal conducts best. With the transitions between bands, the lowest plasmon lies at 14.67 eV, where that polarisation's ε₁ rises through zero and ε₂, with the free electrons' part, is 0.29.", "For light polarised in the direction in which the crystal conducts best, the ε₂ of the transitions between bands is already over 1 at 0.3 eV, the lowest energy that is looked at, so no onset is given. A clear window, in which it stays under 1 just above the plasmon, is looked for only where the plasmon lies under 5 eV.", "At 633 nm, depending on the polarisation, the reflectance runs from 86 to 91%, a contrast of 5 points.", "The absorption of a small sphere of it in water has no strong, clear peak between 0.5 and 5 eV, but rises to 35 μm² per μm³ by 5 eV. The sphere's plasmon needs ε₁ near −3.5 and a small ε₂.", "The remaining notes are on the crystal's structure and ground state.", "Another structure of this formula, one from Alexandria in space group P4/mmm, lies 72 meV per atom below the crystal."]}, "run_times": {"this_property": ["r²SCAN single point with independent-particle optics (16 atoms, 270 k-points, 131 bands, k·p interpolation between the k-points): 2.5 min on 16 vCPUs (Intel Xeon)."]}}